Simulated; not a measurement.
{"series": "Responses to fields and strains: ZnO with 12 X on cation sites, in a cell of 48 formula units, as a film at -2% strain", "what_changes": "the element X", "about": "These values are gathered from the members' own records, and the series may have further members that aren't given here. A pair of members is compared in the methods that have both. The methods disagree on it if two put it in opposite orders, each by more than any stated margin, and it's otherwise too close to tell if one is within that margin. Signs are counted likewise. A percentage is null where the mean size is within the margin. Agreement between methods doesn't show that they're right.", "quantities": [{"quantity": "the wurtzite phase's static permittivity along c", "methods_and_checks": ["DFT, for one domain at 0 K, from structures that the learned potential PET-MAD proposed. Each functional has its own relaxations. Against measurements, the static permittivity of stress-free cells in r²SCAN+rVV10 had errors of +12 to +18% (2 values) in ZnO and its alloys."], "members": [{"member": "Be", "note": "Its own record lists a doubt. The wurtzite phase's ions don't respond linearly to strains of ±0.5% in r²SCAN+rVV10, so its linear values may hold only for much smaller ones.", "r²SCAN+rVV10": 9.78, "r²SCAN": 9.85, "PBEsol": 10.26, "LDA": 9.4}, {"member": "Ca", "r²SCAN+rVV10": 9.4, "r²SCAN": 9.44, "PBEsol": 10.04, "LDA": 9.57}, {"member": "Cd", "note": "Its own record lists a doubt. In LDA the wurtzite phase's gap is under 0.6 eV, where a functional's error in the gap can weigh heavily on the responses.", "r²SCAN+rVV10": 10.18, "r²SCAN": 10.26, "LDA": 11.53}], "agreement": {"margin": 0.05, "all methods": {"on_each_member's_sign": {"agree": 3, "disagree": 0}, "on_each_pair's_order": {"agree": 2, "disagree": 1}}, "r²SCAN against r²SCAN+rVV10": {"on_each_member's_sign": {"agree": 3, "disagree": 0}, "on_each_pair's_order": {"agree": 3, "disagree": 0}, "mean_difference": 0.0633, "mean_absolute_difference_as_percent_of_the_mean_size": 0.6, "mean_absolute_difference_in_changes_between_members_as_percent_of_their_mean_size": 5.1}, "LDA against r²SCAN+rVV10": {"on_each_member's_sign": {"agree": 3, "disagree": 0}, "on_each_pair's_order": {"agree": 2, "disagree": 1}, "mean_difference": 0.38, "mean_absolute_difference_as_percent_of_the_mean_size": 6.5, "mean_absolute_difference_in_changes_between_members_as_percent_of_their_mean_size": 221.8}, "PBEsol against r²SCAN+rVV10": {"on_each_member's_sign": {"agree": 2, "disagree": 0}, "on_each_pair's_order": {"agree": 1, "disagree": 0}, "mean_difference": 0.56, "mean_absolute_difference_as_percent_of_the_mean_size": 5.8, "mean_absolute_difference_in_changes_between_members_as_percent_of_their_mean_size": 42.1}}}, {"quantity": "the wurtzite phase's e33, in C/m²", "methods_and_checks": ["DFT, for one domain at 0 K, from structures that the learned potential PET-MAD proposed. Each functional has its own relaxations. Against measurements, the constants e of stress-free cells in r²SCAN+rVV10 had errors of +9 to +43% (3 values) in ZnO and its alloys."], "members": [{"member": "Be", "note": "Its own record lists a doubt. The wurtzite phase's ions don't respond linearly to strains of ±0.5% in r²SCAN+rVV10, so its linear values may hold only for much smaller ones.", "r²SCAN+rVV10": 0.6, "r²SCAN": 0.6, "PBEsol": 0.66, "LDA": 0.84}, {"member": "Ca", "r²SCAN+rVV10": 1.46, "r²SCAN": 1.35, "PBEsol": 1.26, "LDA": 1.39}, {"member": "Cd", "note": "Its own record lists a doubt. In LDA the wurtzite phase's gap is under 0.6 eV, where a functional's error in the gap can weigh heavily on the responses.", "r²SCAN+rVV10": 1.19, "r²SCAN": 1.13, "LDA": 1.2}], "agreement": {"margin": 0.015, "all methods": {"on_each_member's_sign": {"agree": 3, "disagree": 0}, "on_each_pair's_order": {"agree": 3, "disagree": 0}}, "r²SCAN against r²SCAN+rVV10": {"on_each_member's_sign": {"agree": 3, "disagree": 0}, "on_each_pair's_order": {"agree": 3, "disagree": 0}, "mean_difference": -0.0567, "mean_absolute_difference_as_percent_of_the_mean_size": 5.2, "mean_absolute_difference_in_changes_between_members_as_percent_of_their_mean_size": 12.8}, "LDA against r²SCAN+rVV10": {"on_each_member's_sign": {"agree": 3, "disagree": 0}, "on_each_pair's_order": {"agree": 3, "disagree": 0}, "mean_difference": 0.06, "mean_absolute_difference_as_percent_of_the_mean_size": 9.8, "mean_absolute_difference_in_changes_between_members_as_percent_of_their_mean_size": 36.0}, "PBEsol against r²SCAN+rVV10": {"on_each_member's_sign": {"agree": 2, "disagree": 0}, "on_each_pair's_order": {"agree": 1, "disagree": 0}, "mean_difference": -0.07, "mean_absolute_difference_as_percent_of_the_mean_size": 12.6, "mean_absolute_difference_in_changes_between_members_as_percent_of_their_mean_size": 30.2}}}, {"quantity": "the wurtzite phase's d33 with its plane clamped, in pm/V", "methods_and_checks": ["DFT, for one domain at 0 K, from structures that the learned potential PET-MAD proposed. Each functional has its own relaxations. Against measurements, the constants d of stress-free cells in r²SCAN+rVV10 had errors of +71 to +122% (2 values) in ZnO and its alloys."], "members": [{"member": "Be", "note": "Its own record lists a doubt. The wurtzite phase's ions don't respond linearly to strains of ±0.5% in r²SCAN+rVV10, so its linear values may hold only for much smaller ones.", "r²SCAN+rVV10": 2.18, "r²SCAN": 2.21, "PBEsol": 2.43, "LDA": 2.78}, {"member": "Ca", "r²SCAN+rVV10": 8.97, "r²SCAN": 8.06, "PBEsol": 7.45, "LDA": 7.7}, {"member": "Cd", "note": "Its own record lists a doubt. In LDA the wurtzite phase's gap is under 0.6 eV, where a functional's error in the gap can weigh heavily on the responses.", "r²SCAN+rVV10": 5.31, "r²SCAN": 5.07, "LDA": 4.98}], "agreement": {"margin": 0.05, "all methods": {"on_each_member's_sign": {"agree": 3, "disagree": 0}, "on_each_pair's_order": {"agree": 3, "disagree": 0}}, "r²SCAN against r²SCAN+rVV10": {"on_each_member's_sign": {"agree": 3, "disagree": 0}, "on_each_pair's_order": {"agree": 3, "disagree": 0}, "mean_difference": -0.373, "mean_absolute_difference_as_percent_of_the_mean_size": 7.2, "mean_absolute_difference_in_changes_between_members_as_percent_of_their_mean_size": 13.8}, "LDA against r²SCAN+rVV10": {"on_each_member's_sign": {"agree": 3, "disagree": 0}, "on_each_pair's_order": {"agree": 3, "disagree": 0}, "mean_difference": -0.333, "mean_absolute_difference_as_percent_of_the_mean_size": 13.4, "mean_absolute_difference_in_changes_between_members_as_percent_of_their_mean_size": 27.5}, "PBEsol against r²SCAN+rVV10": {"on_each_member's_sign": {"agree": 2, "disagree": 0}, "on_each_pair's_order": {"agree": 1, "disagree": 0}, "mean_difference": -0.635, "mean_absolute_difference_as_percent_of_the_mean_size": 15.9, "mean_absolute_difference_in_changes_between_members_as_percent_of_their_mean_size": 26.1}}}, {"quantity": "the wurtzite phase's thickness coupling kt², in %", "methods_and_checks": ["DFT, for one domain at 0 K, from structures that the learned potential PET-MAD proposed. Each functional has its own relaxations. This quantity wasn't checked against measurements in ZnO."], "members": [{"member": "Be", "note": "Its own record lists a doubt. The wurtzite phase's ions don't respond linearly to strains of ±0.5% in r²SCAN+rVV10, so its linear values may hold only for much smaller ones.", "r²SCAN+rVV10": 1.5, "r²SCAN": 1.5, "PBEsol": 1.7, "LDA": 2.7}, {"member": "Ca", "r²SCAN+rVV10": 13.6, "r²SCAN": 11.5, "PBEsol": 9.6, "LDA": 11.2}, {"member": "Cd", "note": "Its own record lists a doubt. In LDA the wurtzite phase's gap is under 0.6 eV, where a functional's error in the gap can weigh heavily on the responses.", "r²SCAN+rVV10": 6.6, "r²SCAN": 5.9, "LDA": 5.5}], "agreement": {"margin": 0.15, "all methods": {"on_each_member's_sign": {"agree": 3, "disagree": 0}, "on_each_pair's_order": {"agree": 3, "disagree": 0}}, "r²SCAN against r²SCAN+rVV10": {"on_each_member's_sign": {"agree": 3, "disagree": 0}, "on_each_pair's_order": {"agree": 3, "disagree": 0}, "mean_difference": -0.933, "mean_absolute_difference_as_percent_of_the_mean_size": 12.9, "mean_absolute_difference_in_changes_between_members_as_percent_of_their_mean_size": 17.4}, "LDA against r²SCAN+rVV10": {"on_each_member's_sign": {"agree": 3, "disagree": 0}, "on_each_pair's_order": {"agree": 3, "disagree": 0}, "mean_difference": -0.767, "mean_absolute_difference_as_percent_of_the_mean_size": 21.7, "mean_absolute_difference_in_changes_between_members_as_percent_of_their_mean_size": 29.8}, "PBEsol against r²SCAN+rVV10": {"on_each_member's_sign": {"agree": 2, "disagree": 0}, "on_each_pair's_order": {"agree": 1, "disagree": 0}, "mean_difference": -1.9, "mean_absolute_difference_as_percent_of_the_mean_size": 27.8, "mean_absolute_difference_in_changes_between_members_as_percent_of_their_mean_size": 34.7}}}, {"quantity": "the wurtzite phase's C33, in GPa", "methods_and_checks": ["DFT, for one domain at 0 K, from structures that the learned potential PET-MAD proposed. Each functional has its own relaxations. Against measurements, the stiffness of stress-free cells in r²SCAN+rVV10 had errors of −19 to +14% (5 values) in ZnO and its alloys."], "members": [{"member": "Be", "note": "Its own record lists a doubt. The wurtzite phase's ions don't respond linearly to strains of ±0.5% in r²SCAN+rVV10, so its linear values may hold only for much smaller ones.", "r²SCAN+rVV10": 275.0, "r²SCAN": 269.0, "PBEsol": 271.0, "LDA": 302.0}, {"member": "Ca", "r²SCAN+rVV10": 163.0, "r²SCAN": 168.0, "PBEsol": 169.0, "LDA": 180.0}, {"member": "Cd", "note": "Its own record lists a doubt. In LDA the wurtzite phase's gap is under 0.6 eV, where a functional's error in the gap can weigh heavily on the responses.", "r²SCAN+rVV10": 224.0, "r²SCAN": 222.0, "LDA": 241.0}], "agreement": {"margin": 1.5, "all methods": {"on_each_member's_sign": {"agree": 3, "disagree": 0}, "on_each_pair's_order": {"agree": 3, "disagree": 0}}, "r²SCAN against r²SCAN+rVV10": {"on_each_member's_sign": {"agree": 3, "disagree": 0}, "on_each_pair's_order": {"agree": 3, "disagree": 0}, "mean_difference": -1.0, "mean_absolute_difference_as_percent_of_the_mean_size": 2.0, "mean_absolute_difference_in_changes_between_members_as_percent_of_their_mean_size": 9.8}, "LDA against r²SCAN+rVV10": {"on_each_member's_sign": {"agree": 3, "disagree": 0}, "on_each_pair's_order": {"agree": 3, "disagree": 0}, "mean_difference": 20.3, "mean_absolute_difference_as_percent_of_the_mean_size": 9.2, "mean_absolute_difference_in_changes_between_members_as_percent_of_their_mean_size": 8.9}, "PBEsol against r²SCAN+rVV10": {"on_each_member's_sign": {"agree": 2, "disagree": 0}, "on_each_pair's_order": {"agree": 1, "disagree": 0}, "mean_difference": 1.0, "mean_absolute_difference_as_percent_of_the_mean_size": 2.3, "mean_absolute_difference_in_changes_between_members_as_percent_of_their_mean_size": 8.9}}}]}